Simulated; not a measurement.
{"conductor": "TaN (WC type)", "boundary": "(11-28) twin boundary", "disorientation_deg": 66, "series": ["The resistance of grain boundaries in TaN (WC type): twins by 180° on planes through [1-100]", "The resistance of the (11-28) twin boundary in WC type conductors"], "method": "Landauer transmission at zero bias between two semi-infinite perfect crystals, from plane-wave PAW DFT in our DFT code, in r²SCAN, PBEsol and LAK (the meta-GGA of Lebeda, Aschebrock and Kümmel), all on one structure. The junction's potential comes from a slab of 392 atoms, with about 25 Å or more of each crystal, k-points that span 57 Å or more, Fermi–Dirac occupations at 300 K and no search for lower electronic states. Each crystal's potential comes from a bulk run of its own. The plane waves fade out smoothly around 510 eV in r²SCAN, 480 eV in PBEsol and 570 eV in LAK. The conductance per area, G, is averaged over the electrons' energies at 300 K, with the atoms at rest, and is summed over 755 inequivalent k-points in r²SCAN, which the program refined. With G₁ and G₂ the perfect crystals' ballistic conductances, the specific resistance is 1/G − (1/G₁ + 1/G₂)/2, a formula that takes the arriving electrons' directions to be randomised. 1 fΩ m² is 10⁻¹⁵ Ω m². In r²SCAN, PBEsol and LAK we left out the program's second self-consistent run, at 300 K and on refined k-points.", "structure_found_by": "The clean boundary is flat, ordered and at 0 K. 2,257 trials on interatomic potentials, ranked by the learned potential PET-MAD, proposed its forms, at the crystal's own composition. r²SCAN relaxed the best in a periodic bicrystal, whose boundaries are about 13 Å apart, and this is the lowest that ended soundly, or the simplest that ties with it. It was then set between two perfect crystals at r²SCAN's lattice, which were held at the offset of that bicrystal's grains, and r²SCAN relaxed the 19 Å between them again, in a slab with about 7 Å or more of each.", "tests": "On 15 ordered grain boundaries in 11 conductors, 25 Å of each crystal in the slab changed the resistance by at most 0.5%. Relaxing a region about 10 Å thicker around each of those boundaries changed its resistance by at most 2%. As a second code, SIESTA with TBtrans repeated 200 of our smaller ordered boundaries in PBEsol, on the same structures and by the same formula. Of those, 95 had a guest, and 183 were drawn at random. It gave no result on 2 more. Our DFT code's whole resistance differed from SIESTA's by a median 1.3%, and by at most 20%.", "lab_check": "We found no usable measurement of the resistance of a boundary or fault in such a compound. On elemental metals' clean boundaries this method missed its lab check, as in earlier studies, since real polycrystals resisted up to several times as much.", "doubts": ["Some of these results are doubtful; see the notes after them."], "results": {"r²SCAN": {"specific_resistance_fOhm_m2": 61.7, "conductance_per_fOhm_m2": 0.009682, "perfect_crystal's_ballistic_conductance_per_fOhm_m2": 0.0241, "percent_of_channels_reflected": 59.7, "program's_estimate_of_the_k_sum's_error_in_the_conductance_percent": 1.0}, "PBEsol": {"specific_resistance_fOhm_m2": 54.8, "conductance_per_fOhm_m2": 0.01172, "perfect_crystal's_ballistic_conductance_per_fOhm_m2": 0.0327, "percent_of_channels_reflected": 64.2, "program's_estimate_of_the_k_sum's_error_in_the_conductance_percent": 1.0}, "LAK": {"specific_resistance_fOhm_m2": 73.8, "conductance_per_fOhm_m2": 0.007861, "perfect_crystal's_ballistic_conductance_per_fOhm_m2": 0.0187, "percent_of_channels_reflected": 58.1, "program's_estimate_of_the_k_sum's_error_in_the_conductance_percent": 1.0}, "PBEsol+SOC": {"no_result": "It ran out of memory."}}, "range_across_methods_as_percent_of_their_mean": 30.0, "resistivity_that_one_such_boundary_across_a_line_every_10_nm_would_add_uOhm_cm": {"r²SCAN": 617, "PBEsol": 548, "LAK": 738}, "copper_calculated_likewise": {"boundary": "Σ5 (210)[001] symmetric tilt boundary", "specific_resistance_fOhm_m2": {"r²SCAN": 0.142, "PBEsol": 0.14, "LAK": 0.146}, "this_boundary's_over_that": {"r²SCAN": 430, "PBEsol": 390, "LAK": 510}}, "the_boundary": {"about": "In r²SCAN, for the clean boundary in the periodic bicrystal. A bond joins unlike atoms within 2.78 Å. An atom is disturbed if its neighbours lie, as a root mean square, over a tenth of the shortest bond from their places in either grain.", "lattice_constants_A": [2.937, 2.937, 2.885], "energy_J_m2": 2.765, "excess_volume_A3_per_A2": 0.35, "repeat's_area_A2": 61.5, "the_boundary's_plane_is": "no mirror or glide plane", "disturbed_atoms_per_nm2": 45.5, "net_bonds_missing_per_nm2": 13.0, "shortest_distances_A": {"bicrystal": {"N–N": 2.56, "N–Ta": 2.05, "Ta–Ta": 2.73}, "bulk": {"N–N": 2.88, "N–Ta": 2.23, "Ta–Ta": 2.88}}}, "its_electrons": {"method": "r²SCAN", "percent_reflected_at_0.15_eV_below_the_Fermi_level_at_it_and_0.15_eV_above": [59, 61, 74], "least_and_most_Bader_charge_e": {"between_the_crystals": {"N": [-1.77, -1.61], "Ta": [1.4, 1.92]}, "in_the_lower_crystal": {"N": -1.66, "Ta": 1.66}}}, "structure": {"repeat_in_the_plane_A": [[5.0862, 0.0, 0.0], [0.0, 12.0951, 0.0]], "lower_crystal": {"fills_the_heights_below_A": 2.975, "vectors_A": [[5.0862, 0.0, 0.0], [0.0, 12.0951, 0.0], [-2.5431, 1.4259, 0.3502]], "atoms_A": [["Ta", -0.823, 1.942, 4.551], ["N", 0.025, 3.024, 6.302]]}, "atoms_between_A": [["N", 2.568, 2.287, 3.16], ["Ta", 4.264, 8.335, 3.144], ["N", 0.025, 3.71, 3.508], ["Ta", 1.721, 9.764, 3.493], ["N", 2.569, 5.135, 3.853], ["Ta", 4.263, 11.191, 3.847], ["N", 0.026, 6.562, 4.198], ["Ta", 1.72, 0.519, 4.208], ["N", 2.57, 7.991, 4.542], ["Ta", 4.263, 1.941, 4.563], ["N", 0.025, 9.421, 4.888], ["Ta", 1.72, 3.364, 4.909], ["N", 2.565, 10.853, 5.249], ["Ta", 4.265, 4.79, 5.251], ["N", 0.026, 0.183, 5.616], ["Ta", 1.723, 6.217, 5.593], ["N", 2.568, 1.598, 5.974], ["Ta", 4.266, 7.645, 5.936], ["N", 0.025, 3.018, 6.32], ["Ta", 1.722, 9.078, 6.278], ["N", 2.567, 4.446, 6.657], ["Ta", 4.263, 10.51, 6.63], ["N", 0.028, 5.875, 6.994], ["Ta", 1.718, 11.929, 7.03], ["N", 2.581, 7.298, 7.33], ["Ta", 4.258, 1.253, 7.397], ["N", 0.032, 8.719, 7.653], ["Ta", 1.719, 2.674, 7.728], ["N", 2.552, 10.168, 8.019], ["Ta", 4.264, 4.112, 8.054], ["Ta", 1.725, 5.541, 8.391], ["N", 0.029, 11.6, 8.416], ["Ta", 4.282, 6.952, 8.751], ["N", 2.563, 0.896, 8.818], ["Ta", 1.737, 8.377, 9.047], ["N", 0.013, 2.341, 9.139], ["Ta", 4.263, 9.814, 9.348], ["N", 2.552, 3.792, 9.436], ["N", 0.031, 5.217, 9.807], ["Ta", 1.693, 11.192, 9.894], ["N", 2.609, 6.67, 10.176], ["Ta", 4.239, 0.538, 10.278], ["N", 0.052, 8.057, 10.45], ["Ta", 1.686, 1.985, 10.546], ["N", 2.608, 9.414, 10.636], ["Ta", 4.255, 3.485, 10.829], ["N", 5.051, 10.858, 11.011], ["Ta", 1.741, 4.954, 11.161], ["Ta", 4.25, 6.382, 11.679], ["Ta", 1.74, 7.816, 11.886], ["N", 5.081, 1.733, 11.951], ["N", 2.508, 0.246, 12.021], ["N", 2.566, 3.212, 12.013], ["Ta", 4.199, 9.299, 12.027], ["Ta", 0.887, 3.251, 13.181], ["N", 2.521, 9.26, 13.195], ["N", 2.578, 6.294, 13.187], ["N", 0.006, 7.78, 13.257], ["Ta", 3.346, 1.768, 13.321], ["Ta", 0.836, 0.335, 13.529], ["Ta", 3.345, 11.002, 14.046], ["N", 0.035, 4.81, 14.197], ["Ta", 0.832, 9.532, 14.378], ["N", 2.478, 3.367, 14.572], ["Ta", 3.4, 8.033, 14.662], ["N", 5.034, 2.009, 14.758], ["Ta", 0.847, 6.586, 14.93], ["N", 2.477, 0.622, 15.031], ["Ta", 3.393, 5.144, 15.313], ["N", 5.055, 11.264, 15.401], ["N", 2.535, 9.839, 15.772], ["Ta", 0.824, 3.766, 15.859], ["N", 5.074, 8.388, 16.069], ["Ta", 3.349, 2.33, 16.161], ["N", 2.523, 6.944, 16.389], ["Ta", 0.804, 0.905, 16.457], ["N", 5.057, 5.552, 16.791], ["Ta", 3.361, 11.588, 16.817], ["Ta", 0.822, 10.16, 17.153], ["N", 2.534, 4.12, 17.189], ["Ta", 3.368, 8.722, 17.479], ["N", 5.054, 2.672, 17.554], ["Ta", 0.828, 7.3, 17.811], ["N", 2.506, 1.251, 17.878], ["Ta", 3.368, 5.881, 18.177], ["N", 5.058, 11.923, 18.214], ["Ta", 0.824, 4.463, 18.578], ["N", 2.519, 10.494, 18.55], ["N", 5.062, 9.065, 18.887], ["Ta", 3.364, 3.03, 18.93], ["N", 2.518, 7.645, 19.234], ["Ta", 0.82, 1.598, 19.272], ["N", 5.06, 6.231, 19.592], ["Ta", 3.363, 0.17, 19.615], ["N", 2.522, 4.805, 19.958], ["Ta", 0.821, 10.837, 19.957], ["N", 5.061, 3.373, 20.319], ["Ta", 3.366, 9.411, 20.299], ["N", 2.516, 1.943, 20.666], ["Ta", 0.823, 7.989, 20.645], ["N", 5.06, 0.515, 21.01], ["Ta", 3.367, 6.567, 21.0], ["N", 2.517, 11.182, 21.355], ["Ta", 0.823, 5.144, 21.361], ["N", 5.061, 9.757, 21.7], ["Ta", 3.366, 3.716, 21.715], ["N", 2.518, 8.334, 22.048], ["Ta", 0.822, 2.288, 22.064]], "upper_crystal": {"fills_the_heights_above_A": 22.233, "vectors_A": [[-5.0862, 0.0, 0.0], [0.0, -12.0951, 0.0], [2.5431, -1.4259, 0.3502]], "atoms_A": [["Ta", 5.909, 10.153, 17.155], ["N", 5.061, 9.071, 18.906]]}}, "notes_on_the_results": {"doubts": ["In r²SCAN, PBEsol and LAK: a crystal has few channels. "]}, "run_times": ["r²SCAN relaxation between two leads, in our DFT code (188 atoms): 30 s on one H100.", "r²SCAN transmission in our DFT code (392 atoms): 1,317 s on one H100.", "PBEsol transmission in our DFT code (392 atoms): 1,218 s on one H100.", "LAK transmission in our DFT code (392 atoms): 1,604 s on one H100.", "transmission in our DFT code, with no result as it ran out of memory, 3 runs: 6 to 13 s each on one H100.", "PBEsol+SOC transmission in our DFT code, in which at least one calculation stopped for want of memory, 3 runs: 2 to 3 s each on 32 vCPUs (AMD EPYC)."]}